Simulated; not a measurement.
{"formula": "C11H16N2O5S", "space_group": "P-1", "property": "orbital make-up of the electronic states", "method": {"name": "r²SCAN+rVV10, with Löwdin's projections of the states", "program": "our DFT code", "known_error": "In our tests on 61 crystals, our DFT code and VASP agreed within 0.05 eV on a centre and 1 point on a share nine times in ten, but another choice of orbitals often changes a share by 10 to 60% of itself, and typically moves a centre by 0.1 eV, or by 0.3 for an early metal's d and 0.7 for a metal's p."}, "notes": ["Our DFT code projects the states on free atoms' orbitals, made orthogonal by Löwdin's method, and our own script averages over energy, so counts and shares are approximate.", "A shell's centre is the mean energy of the middle 80% of its filled states, over all its element's atoms, and its marks are the means around their 10% and 90% points. Its count includes its share of the bonds, so a formally empty shell has one too.", "What a shell has below the lowest energy that is counted, as in the 2s bands of N, O and F, is left out, so its count can be short.", "Energies are from the valence-band top, and states are counted down to −12 eV. A shell may have gaps between its marks, so its centre is a mean and needn't be a level. Weight in a distant band can pull a mark far out, and the centre too.", "The shares of the highest filled and the lowest empty state are means over any states that are degenerate with them. Those within 0.3 eV can differ, since a flatter band nearby can outweigh that state.", "The rest of the states lies in shells that aren't named, such as most elements' outer s, or in no orbital, as between the atoms.", "The remaining notes are on the crystal's structure and ground state.", "In a crystal of molecules, the gap in r²SCAN+rVV10 was typically 35 to 45% narrower than by G₀W₀ in our tests."], "values": {"filled_shells": {"C 2p": {"electrons_per_atom": 2.8, "centre_eV": -4.88, "lower_mark_eV": -8.2, "upper_mark_eV": -1.4}, "H 1s": {"electrons_per_atom": 0.6, "centre_eV": -5.4, "lower_mark_eV": -8.9, "upper_mark_eV": -2.8}, "O 2p": {"electrons_per_atom": 4.6, "centre_eV": -3.34, "lower_mark_eV": -8.0, "upper_mark_eV": -0.7}, "N 2p": {"electrons_per_atom": 2.8, "centre_eV": -6.65, "lower_mark_eV": -9.9, "upper_mark_eV": -1.3}, "S 3p": {"electrons_per_atom": 2.7, "centre_eV": -4.3, "lower_mark_eV": -6.2, "upper_mark_eV": -0.2}}, "shares_within_0.3_eV_of_the_valence_band_top_percent": {"O 2p": 38, "C 2p": 30, "S 3p": 15, "N 2p": 8, "H 1s": 3, "the rest": 7}, "shares_within_0.3_eV_of_the_conduction_band_bottom_percent": {"O 2p": 42, "C 2p": 28, "N 2p": 27, "the rest": 3}, "shares_of_the_highest_filled_state_percent": {"O 2p": 46, "S 3p": 21, "C 2p": 17, "N 2p": 4, "H 1s": 3, "the rest": 9}, "shares_of_the_lowest_empty_state_percent": {"O 2p": 39, "C 2p": 32, "N 2p": 25, "H 1s": 1, "the rest": 3}}, "structure": {"cell": {"a": 7.03, "b": 10.074, "c": 10.265, "alpha": 66.03, "beta": 76.12, "gamma": 73}, "sites": [["C", "2i", 0.0307, 0.1888, 0.3525], ["C", "2i", 0.1954, 0.379, 0.7485], ["C", "2i", 0.2259, 0.2383, 0.8782], ["C", "2i", 0.2371, 0.8555, 0.9207], ["C", "2i", 0.2471, 0.9681, 0.964], ["C", "2i", 0.2442, 0.5914, 0.9639], ["C", "2i", 0.2553, 0.7083, 0.0154], ["C", "2i", 0.2736, 0.9324, 0.1059], ["C", "2i", 0.2791, 0.6719, 0.1573], ["C", "2i", 0.2866, 0.7855, 0.198], ["C", "2i", 0.4132, 0.1756, 0.3636], ["H", "2i", 0.0694, 0.2497, 0.2383], ["H", "2i", 0.0737, 0.069, 0.3763], ["H", "2i", 0.0675, 0.4588, 0.7783], ["H", "2i", 0.1287, 0.7768, 0.6124], ["H", "2i", 0.1001, 0.6239, 0.9233], ["H", "2i", 0.168, 0.3631, 0.6563], ["H", "2i", 0.2019, 0.1236, 0.7614], ["H", "2i", 0.2128, 0.8856, 0.8106], ["H", "2i", 0.2627, 0.378, 0.0357], ["H", "2i", 0.2813, 0.0159, 0.1432], ["H", "2i", 0.2893, 0.5592, 0.234], ["H", "2i", 0.3268, 0.4277, 0.7173], ["H", "2i", 0.3644, 0.5885, 0.8734], ["H", "2i", 0.4226, 0.2522, 0.2519], ["H", "2i", 0.4352, 0.0614, 0.3705], ["H", "2i", 0.4792, 0.8153, 0.5813], ["O", "2i", 0.1463, 0.1222, 0.6019], ["O", "2i", 0.2496, 0.2394, 0.9935], ["O", "2i", 0.262, 0.4515, 0.0767], ["O", "2i", 0.2869, 0.6266, 0.4357], ["O", "2i", 0.3524, 0.8421, 0.3773], ["N", "2i", 0.2256, 0.1123, 0.8609], ["N", "2i", 0.3098, 0.7487, 0.347], ["S", "2i", 0.1673, 0.2343, 0.4495]], "relaxed_in": "r²SCAN+rVV10", "starting_structure": "a measured one from the Crystallography Open Database"}, "ground_state": {"method": "r²SCAN+rVV10", "program": "our DFT code", "energy_above_hull_meV_per_atom": 276, "magnetic_order": "none"}, "notes_on_the_results": {"notes": ["The remaining notes are on the crystal's structure and ground state.", "Its volume ends 5% smaller than in the measured structure from which it began. The calculation leaves out thermal and zero-point expansion."]}, "run_times": {"this_property": ["Our DFT code, r²SCAN+rVV10 single point with density of states (70 atoms, 36 k-points, 378-point k-mesh for the density of states): 3.0 min on 16 vCPUs (Intel Xeon)."]}}